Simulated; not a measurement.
{"formula": "BaAg2SiTe2Se2", "space_group": "Fmm2", "property": "relaxed structure and formation energy", "method": {"name": "r²SCAN+rVV10", "program": "dft"}, "notes": ["A learned potential took the relaxation's first steps, and DFT finished it. No distortion of lower symmetry was looked for, except any that an order of spins or orbitals brings, so the crystal may be unstable against one.", "The values with spin–orbit coupling rest on a further run, with no atom moved. All the others leave it out.", "The hull is built from a list of measured and predicted phases of these elements, in the same method. Most of those were relaxed by a learned potential and then loosely by DFT, which in a few left the potential's cell as it was.", "In our tests the cohesive energies of 22 transition metals missed by 0.4 eV per atom on average, and a compound carries its elements' errors in proportion.", "Our list of phases has no other structure of this formula, so none was compared.", "r²SCAN+rVV10 puts Cu's and Ag's filled d levels too high, so such a compound's gap is typically 0.6 to 1.1 eV too narrow, and can close."], "structure": {"cell": {"a": 10.083, "b": 10.691, "c": 8.472}, "sites": [["Ag", "8b", 0.25, 0.25, 0], ["Ba", "4a", 0, 0, 0.2332], ["Si", "4a", 0, 0, 0.7167], ["Te", "8c", 0, 0.194, 0.8845], ["Se", "8d", 0.1884, 0, 0.5708]], "relaxed_in": "r²SCAN+rVV10", "before_relaxation": {"source": "a calculated one from the Open Quantum Materials Database", "space_group": "Fmm2", "cell": {"a": 10.183, "b": 10.699, "c": 8.584}, "sites": [["Ag", "8b", 0.25, 0.25, 0], ["Ba", "4a", 0, 0, 0.2288], ["Si", "4a", 0, 0, 0.7156], ["Te", "8c", 0, 0.1947, 0.8833], ["Se", "8d", 0.1876, 0, 0.5687]]}}, "values": {"formation_energy_eV_per_atom": -0.755, "energy_above_hull_meV_per_atom": 45, "cohesive_energy_eV_per_atom": 3.73, "band_gap_eV": 0.74, "gap_is_direct": false, "least_direct_gap_eV": 0.82, "density_g_per_cm3": 5.78, "volume_Å3_per_atom": 28.54, "magnetic_order": "none", "formation_energy_with_spin_orbit_eV_per_atom": -0.749, "band_gap_with_spin_orbit_eV": 0.74, "least_direct_gap_with_spin_orbit_eV": 0.82, "dimensions_of_bonding": 3, "is_polar": true, "nearest_neighbours_Å": {"Si–Se": 2.27, "Si–Te": 2.51, "Ag–Te": 2.77, "Ba–Se": 3.43}, "neighbours": {"Ag": "2 Te at 2.77 Å and 2 Se at 2.81 Å [AgTe₂Se₂, with angles of 94, 95, 139 and 155°]", "Ba": "4 Se at 3.43 Å and 4 Te (2 at 3.51 and 2 at 3.61 Å) [BaSe₄Te₄ triangular dodecahedron]", "Si": "2 Se at 2.27 Å (114° apart) and 2 Te at 2.51 Å [SiSe₂Te₂ tetrahedron]", "Te": "1 Si at 2.51 Å, 2 Ag at 2.77 Å and 2 Ba at 3.51 and 3.61 Å", "Se": "1 Si at 2.27 Å, 2 Ag at 2.81 Å and 2 Ba at 3.43 Å"}, "lowest_mixture_of_other_formulas": [{"formula": "Ag8SiTe6", "space_group": "Pmn2_1", "share_of_atoms": 0.469, "formation_energy_eV_per_atom": -0.085, "structure_is_from": "Alexandria"}, {"formula": "Ba2SiSe4", "space_group": "P2_1/m", "share_of_atoms": 0.438, "formation_energy_eV_per_atom": -1.718, "structure_is_from": "the Materials Project"}, {"formula": "SiTe2", "space_group": "P2_1/c", "share_of_atoms": 0.094, "formation_energy_eV_per_atom": -0.082, "structure_is_by_analogy": true}], "energy_above_that_mixture_meV_per_atom": 45}, "notes_on_the_results": {"notes": ["Through its 2 Te and 2 Se, Ag shares edges with 4 Ba, and corners with 4 Ag (Ag–Te/Se–Ag 131 to 144°) and 4 Si. Through its 4 Te and 4 Se, Ba shares edges with 8 Ag and 2 Si, and corners with 8 Ba and 4 Si. Through its 2 Te and 2 Se, Si shares edges with 2 Ba, and corners with 8 Ag and 4 Ba.", "The formation energy is relative to fcc Ag, bcc Ba, diamond Si, trigonal Te and trigonal Se.", "No moments survive from a start with parallel spins.", "The band gap is indirect, from the zone-boundary point k = (0, 0, 1) to Γ. The least direct gap lies at the zone-boundary point k = (0, 0, 1). Here k is in the reciprocal axes of the conventional cell."], "on_the_method": {"known_error": "On compounds with a large volume per atom in our tests, it missed measured formation enthalpies by 0.06 eV per atom and volumes by 1.7% on average. Its competing phases and elements may have used any of our builds. Put on one zero, their energies agreed within 0.13 meV per atom in nine of ten, but about one magnetic run in fifty ended in another state."}}, "run_times": {"relaxation_and_ground_state": ["The learned potential PET-MAD, first guess at the structure, which DFT may not use (8 atoms): 10 s on 4 vCPUs (Intel Xeon).", "r²SCAN+rVV10 single point, 4 runs (8 atoms): from 9 s (4×4×4 k-mesh) to 14 s (192 k-points) on 4 vCPUs (AMD EPYC), summing to 47 s.", "r²SCAN+rVV10 relaxation (8 atoms, 72 k-points, 6 steps): 17 s on 4 vCPUs (AMD EPYC).", "r²SCAN+rVV10 single point with band energies (8 atoms, 105 k-points, bands at 95 k-points): 17 s on 16 vCPUs (AMD EPYC).", "r²SCAN+rVV10 single point with band energies (8 atoms, 105 k-points, bands at 8 k-points): 9 s on 4 vCPUs (AMD EPYC).", "r²SCAN+rVV10+SOC single point with band energies (8 atoms, 4×4×4 k-mesh, bands at 8 k-points): 12 s on 16 vCPUs (AMD EPYC).", "Together these used 13 vCPU-minutes."]}}